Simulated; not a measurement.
{"formula": "Ba2TiS4", "space_group": "Pnma", "property": "point defect", "of": {"defect": "N on S's site", "site": ["S", "8d", 0.1672, 0.5096, 0.6503]}, "method": {"name": "r²SCAN+rVV10 supercell at one k-point, searched from several starting structures in PBEsol, corrected for its size, and set against HSE06's band edges", "program": "VASP 6.6.1, with our DFT code for the band edges and the permittivity, and pydefect 0.10.1 for the correction", "known_error": "Twenty-four acceptors' levels were 0.26 eV from measured ones on average, and mostly too deep; formation energies were 0.5 eV off for Schottky and Frenkel pairs, nearly all in halides, and a like calculation of neutral oxygen vacancies was 0.8 eV off."}, "notes": ["Charges from +3 to −1 were calculated, in a supercell of 56 atoms whose images lie 11.4 Å apart. There, at one mean-value k-point, away from Γ, VASP relaxed 20 defect structures with PBEsol, and then, with r²SCAN+rVV10, the best at each charge that the defect held. A relaxation stops, often at its first step in the second functional, once it is predicted to gain under 4 meV more in the first or 8 meV in the second, and that gain is counted. One that runs out of steps may have up to 50 meV left. The size correction (after Kumagai and Oba) uses a static permittivity of 12 to 20 by axis. Of three sites it is on the one that is lowest at a charge of −1, by 0.26 and 0.37 eV in PBEsol. Its other charges were started only there, and on another site its levels may differ.", "Only the nearest neighbours are listed, so longer bonds may be left out.", "The remaining notes are on the crystal's structure and ground state.", "The gap in r²SCAN+rVV10 is typically 20 to 30% too narrow, by our tests."], "caution": "Some of these results are doubtful; see the notes after them.", "values": {"stable_charges": null, "transition_levels": null, "formation_energy_with_fermi_level_at_valence_band_top_eV": null, "formation_energy_with_fermi_level_in_mid_gap_eV": null}, "structure": {"cell": {"a": 9.083, "b": 6.815, "c": 12.329}, "sites": [["Ba", "4c", 0.0246, 0.25, 0.1734], ["Ba", "4c", 0.367, 0.25, 0.9168], ["Ti", "4c", 0.2721, 0.25, 0.5737], ["S", "4c", 0.0187, 0.25, 0.9067], ["S", "4c", 0.1927, 0.25, 0.4009], ["S", "8d", 0.1672, 0.5096, 0.6503]], "relaxed_in": "r²SCAN+rVV10", "starting_structure": "a measured one from the Crystallography Open Database"}, "ground_state": {"method": "r²SCAN+rVV10", "program": "our DFT code", "energy_above_hull_meV_per_atom": 0, "magnetic_order": "none"}, "notes_on_the_results": {"notes": ["The band edges are HSE06's, by our DFT code, 3.0 eV apart. Aligned by the mean electrostatic potential, HSE06's valence-band top lies 0.33 eV below r²SCAN+rVV10's, and its conduction-band bottom 0.26 eV above r²SCAN+rVV10's, whose gap is 2.37 eV with the supercell's settings. Unless it is said below, a deep level stays put while those edges move, so its depth changes by that edge's shift.", "The defect's levels aren't settled, since at a charge of +3 the whole cell rearranged. Started from the same rearrangement, the perfect supercell gains nothing that matters in PBEsol, so the rearrangement is the defect's own, and reaches too far for this cell.", "The study goes on without counting those runs of the defect, so none of the numbers below is settled. That leaves no calculated state at a charge of +3, though one there may be stable. It may lie far lower, so any formation energy below may be far too high, and any charge beyond those that were calculated is a guess. As the Fermi level rises through the gap, the defect's charge goes from +2 to +1, then −1. (+2/+1) lies 0.31 eV above the valence-band top and 2.65 eV below the conduction-band bottom. (+1/−1) lies 1.03 eV above the valence-band top and 1.92 eV below the conduction-band bottom. It takes more than one electron at once (negative U), and there the charge 0 lies 0.18 eV higher with its hole self-trapped (and its self-interaction taken out). A missing state could only deepen the acceptor level.", "At a charge of −1, it has 1 Ti at 1.76 Å, where S had 1 Ti at 2.22 Å, and lies 0.3 Å off the site. At a charge of +1, it has 1 S at 1.67 Å and 1 Ti at 1.88 Å, where S had 1 Ti at 2.22 Å, and lies 1.1 Å off the site, and 3 S atoms have moved 0.8 to 1.0 Å towards the defect's site. At a charge of +2, with one unpaired electron and 60% of the atoms' spin on one N and one S, it has 1 S at 1.61 Å and 1 Ti at 1.95 Å, where S had 1 Ti at 2.22 Å, and lies 1.1 Å off the site, and 3 S atoms have moved 0.8 to 1.0 Å towards the defect's site.", "Formation energy, not settled: 2.50 eV with the Fermi level in mid-gap (1.60 eV at the valence-band top and 1.02 eV at the conduction-band bottom), under the conditions of growth that favour the defect most, with chemical potentials, counted from the elements at 0 K, of −1.03 eV for N and −0.97 eV for S, in equilibrium with N₂ gas at 1000 K and 1 bar, solid Ba₃TiS₅ from the Materials Project and solid TiN from the Materials Project.", "At a charge of 0 the defect can capture an electron from the conduction-band bottom, which frees 2.10 eV. Its luminescence isn't settled, since its levels aren't, so these numbers are only for information. The atoms then move, by 11.0 amu^½ Å in mass-weighted distance, and give 0.82 eV to phonons, so the emission peaks at 1.28 eV. Of that relaxation, 0.20 eV is the correction for the cell's size, mostly for the ions' polarisation beyond it. The motion and its forces are only those within the cell. By the forces that set off that motion, the phonons' mean energy is 28 meV, and so the Huang–Rhys factor is 29. That makes the band 0.36 eV wide at half its height in the cold, and 0.51 eV at 300 K. The two states' parabolas cross 0.50 eV up, which is the classical barrier to capture without light. Any error in HSE06's gap passes into these energies. This capture is at the level (0/−1), 0.85 eV above the valence-band top and 2.10 eV below the conduction-band bottom. That isn't among the levels above, since the state at a charge of 0 misses being stable by 0.18 eV where it comes nearest. In that state the hole traps itself. It is shared by two S, which close from 3.65 to 2.90 Å and hold 44% and 19% of its orbital.", "At a charge of +3 at least one starting structure didn't settle, or rearranged the whole cell, and is left out.", "These further numbers aren't settled. A state at a charge of +3 isn't counted, since the whole cell rearranged. If it is counted, then by r²SCAN+rVV10's own states, at +3, +2, +1, 0 and −1, without the trapped one, (+3/+1) lies 0.63 eV above the valence-band top.", "The remaining notes are on the crystal's structure and ground state.", "Learned potentials relaxed some other structures of this formula and put them higher, and DFT didn't calculate them, so one may still be lower."]}, "run_times": {"this_property": ["Our DFT code, r²SCAN single point (28 atoms, 18 k-points): 20 s on 4 vCPUs (AMD EPYC).", "Our DFT code, r²SCAN single point (28 atoms, 48 k-points): 13 s on 16 vCPUs (AMD EPYC).", "Our DFT code, r²SCAN single point with band energies, 2 runs (28 atoms, 18 k-points): 13 s (bands at 19 k-points) and 23 s (bands at 44 k-points) on 16 vCPUs (AMD EPYC).", "Our DFT code, HSE06 single point with band energies (28 atoms, 18 k-points, bands at 1 k-point): 3.7 min on 32 vCPUs (AMD EPYC).", "Our DFT code, r²SCAN single point with band energies (28 atoms, 32 k-points, bands at 4 k-points): 14 s on 16 vCPUs (AMD EPYC).", "Our DFT code, r²SCAN DFPT Γ-point phonons, permittivity and Born charges with their ground state (28 atoms, 24 k-points, further k-points of its own for the field's response): 1.8 min on 16 vCPUs (AMD EPYC).", "pydefect, finite-size charge corrections, 30 runs: 2 to 5 s each on 4 vCPUs, summing to 75 s.", "Its runs, timed or not, include those on the perfect crystal, and any on an element, but not those behind its hull of competing phases."]}}